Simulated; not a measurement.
{"formula": "Sc6AgC3", "space_group": "P2_1/m", "property": "Bader charges", "method": {"name": "r²SCAN, with Bader's analysis of the density", "program": "our DFT code", "known_error": "In our tests on over 100 crystals, our DFT code's and VASP's mean charges of an element differed by 0.01 e in the median, and by about 0.3 e at most, in perchlorates, where our DFT code's match a calculation with all the electrons."}, "notes": ["Sites are numbered by element in the order of the structure's list, and are given only where an element's atoms differ by 0.05 e or more.", "A Bader charge is not an oxidation state: in a salt it's usually smaller, and in an alloy it also counts how the atoms share the space.", "Our own script averages the atoms' charges, and gives any maximum of the density on a bond between two like atoms of a non-metal or metalloid to those atoms.", "Electrons between the atoms, as in an electride, count as an atom's unless the density has a maximum there."], "values": {"mean_charges_e": {"Sc": 1.49, "Ag": -1.81, "C": -2.38}, "charges_of_unlike_sites_e": {"Sc1": 1.68, "Sc2": 1.22, "Sc3": 1.41, "Sc4": 1.59, "Sc5": 1.47, "Sc6": 1.57, "C1": -2.35, "C2": -2.48, "C3": -2.31}, "mean_basin_volumes_Å3": {"Sc": 12.7, "Ag": 34.6, "C": 19.7}}, "structure": {"cell": {"a": 9.995, "b": 3.348, "c": 10.675, "beta": 107.92}, "sites": [["Sc", "2e", 0.0449, 0.25, 0.3854], ["Sc", "2e", 0.2548, 0.25, 0.67], ["Sc", "2e", 0.4502, 0.25, 0.2384], ["Sc", "2e", 0.6331, 0.25, 0.0482], ["Sc", "2e", 0.671, 0.25, 0.5609], ["Sc", "2e", 0.8473, 0.25, 0.8538], ["Ag", "2e", 0.1266, 0.25, 0.8919], ["C", "2e", 0.2446, 0.25, 0.2915], ["C", "2e", 0.4559, 0.25, 0.8542], ["C", "2e", 0.8457, 0.25, 0.4649]], "relaxed_in": "r²SCAN", "starting_structure": "a calculated one from the Alexandria database"}, "ground_state": {"method": "r²SCAN", "program": "our DFT code", "energy_above_hull_meV_per_atom": 34, "magnetic_order": "none"}, "run_times": {"this_property": ["Our DFT code, r²SCAN single point with Bader charges (20 atoms, 270 k-points): 35 s on 16 vCPUs (AMD EPYC)."]}}